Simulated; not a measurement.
{"material": "amorphous B₆₃Ca₃₇ oxynitride with 24% N", "nominal_atomic_percent": {"B": 28.98, "Ca": 17.02, "N": 12.96, "O": 41.04}, "how_its_cells_were_made": "The learned potential PET-MAD-S 1.6 cooled 6 melts of about 100 atoms (starting temperature 2500 to 3100 K) at 68 to 86 K/ps, with its pressure corrected to DFT's, to 45% of their starting temperature, and then to 300 K in a few ps. VASP, in r²SCAN+rVV10 without spin, then relaxed each glass's atoms and volume at 0 K. Springs kept the hot anions from pairing. So fast a quench leaves more disorder than a real glass has, and the composition may really crystallise or unmix.", "caution": "Some of these results are doubtful; see the notes after them.", "cell": "Number 1 of 6. One cell's values scatter about the glass's.", "atoms_in_the_cell": {"B": 29, "Ca": 17, "N": 13, "O": 41}, "structure": {"method": "A learned potential's quench, last relaxed in r²SCAN+rVV10 by our DFT code.", "cubic_cell_side_angstrom": 10.572, "positions_angstrom": {"B": [[5.5, 5.55, 2.51], [10.06, 3.22, 2.93], [9.96, 8.2, 3.4], [0.31, 10.3, 10.25], [6.44, 1.74, 0.55], [1.75, 1.75, 9.34], [2.68, 7.68, 4.29], [5.26, 7.51, 8.08], [8.16, 10.55, 10.49], [10.14, 0.58, 6.68], [7.45, 8.37, 9.44], [5.86, 10.35, 9.6], [3.42, 5.71, 1.01], [6.73, 3.7, 8.24], [5.53, 3.99, 4.37], [5.54, 10.56, 4.84], [9.74, 5.33, 8.08], [9.02, 3.0, 7.43], [3.96, 1.94, 4.77], [7.43, 6.32, 8.11], [1.87, 7.87, 6.56], [2.01, 0.74, 1.11], [7.14, 4.2, 0.96], [3.53, 6.42, 9.46], [0.05, 5.73, 2.99], [4.2, 0.43, 0.68], [2.12, 5.75, 5.6], [9.79, 9.47, 5.55], [6.69, 6.14, 4.5]], "Ca": [[6.88, 8.75, 6.16], [9.24, 2.51, 10.21], [4.97, 8.44, 2.32], [10.2, 8.08, 8.51], [2.52, 4.03, 3.38], [7.57, 2.33, 5.22], [1.25, 2.86, 6.82], [8.7, 6.53, 1.15], [4.22, 3.18, 10.17], [0.94, 4.59, 0.07], [2.93, 9.62, 9.11], [1.42, 8.19, 1.45], [4.98, 1.36, 7.31], [1.96, 10.5, 4.42], [9.68, 0.48, 2.31], [4.68, 4.93, 6.84], [9.12, 5.43, 5.34]], "N": [[10.2, 9.29, 4.31], [6.28, 3.08, 0.74], [9.82, 4.16, 7.28], [9.36, 9.87, 6.75], [10.49, 4.47, 3.61], [6.64, 4.75, 4.93], [7.14, 9.73, 9.86], [5.04, 2.83, 5.05], [6.72, 7.58, 8.42], [1.45, 0.71, 10.35], [9.54, 0.1, 10.34], [7.78, 2.78, 8.07], [5.4, 0.85, 10.54]], "O": [[1.37, 6.56, 6.43], [2.89, 1.67, 8.57], [10.51, 2.86, 1.66], [10.51, 5.78, 9.06], [2.65, 2.15, 4.52], [2.51, 8.42, 5.45], [10.24, 6.87, 3.82], [5.84, 6.6, 3.48], [8.51, 7.77, 9.99], [6.72, 5.29, 1.76], [4.22, 0.53, 4.95], [4.28, 7.53, 9.11], [5.81, 9.56, 4.02], [1.69, 8.54, 7.66], [1.4, 0.12, 2.15], [2.88, 8.34, 3.16], [7.69, 1.04, 0.78], [0.89, 0.61, 6.4], [4.52, 6.22, 1.6], [5.43, 3.28, 8.24], [6.74, 5.15, 8.23], [9.21, 2.34, 3.61], [4.95, 7.25, 6.82], [8.73, 6.35, 7.63], [2.52, 4.53, 5.89], [5.13, 10.04, 8.51], [0.88, 2.78, 9.19], [9.51, 1.84, 6.71], [0.8, 9.03, 10.13], [2.95, 4.46, 1.15], [3.87, 9.69, 0.72], [0.41, 6.06, 1.72], [3.56, 5.22, 8.9], [7.59, 7.02, 5.01], [8.36, 4.42, 0.39], [3.3, 1.38, 1.2], [2.56, 6.3, 4.37], [9.65, 8.49, 2.13], [6.45, 0.42, 5.77], [2.77, 6.6, 0.1], [4.89, 4.42, 3.19]]}}, "density": {"method": "The volume that VASP's r²SCAN+rVV10 gave after the learned potential's quench.", "known_error": "It was 4% from the measured density (root mean square) in 45 oxide glasses and dense films.", "g_per_cm3": 2.58}, "thermal_conductivity": {"method": "Calculated by the harmonic theory of Allen and Feldman, in r²SCAN+rVV10 without spin, by our plane-wave PAW DFT code. That relaxed the cell's atoms again at its volume, to 0.003 eV/Å, and found its force constants by perturbation theory, at 500 eV and Γ. They were interpolated to 4×4×4 wavevectors, with the long-ranged forces of the Born charges. A mode's diffusivity sums its couplings to the others by the heat flux, and we gave that sum's delta function a Gaussian's standard deviation of 1.6 meV, which is four spacings of the lower half of the modes. The modes have Bose–Einstein statistics, and the structure is frozen at every temperature. Anharmonicity, the long free paths of sound waves, any electrons' heat and a film's interfaces are left out.", "known_error": "It usually reads low, and it failed its check on films. For about 55 bulk oxide glasses at room temperature, it gave a median 0.8 of the measured value, and 0.65 to 1.1 for eight in ten. About a quarter of those were measured as diffusivities, which we multiplied by our own heat capacities. For 19 oxide and nitride films the median was 0.8 too, but that range was 0.5 to 1.6, and it predicted the changes between one laboratory's films no better than assuming none. In–Zn and In–Ga–Zn oxides read 0.45 to 0.75, and no oxide of Hf or Zr could be checked. Other temperatures are nearly unchecked, and the cold values can be much lower still, as Si₃N₄'s was at 100 K.", "cautions": ["Some of these results are doubtful; see the notes after them."], "at_300_k_w_per_m_k": 0.744, "along_x_y_and_z_at_300_k_w_per_m_k": [0.756, 0.838, 0.636], "by_temperature_w_per_m_k": {"100 K": 0.442, "150 K": 0.571, "200 K": 0.649, "250 K": 0.703, "300 K": 0.744, "400 K": 0.803, "500 K": 0.843, "600 K": 0.872}, "notes_on_the_results": {"cautions": ["In this cell, some interpolated modes away from Γ are imaginary, and are left out."]}}, "dielectric_response": {"method": "Perturbation theory in r²SCAN+rVV10 by our DFT code, on a shifted 2×2×2 mesh, with the ions' part from the harmonic modes at Γ. One soft mode can dominate that part in a cell.", "known_error": "These weren't themselves checked against measurements. In 356 oxide cells both constants were a median 2% above those of a method in VASP, whose static constant erred by about 25% against measured oxides. That one was 1.6 to 1.8 times too high for five of nine films with much La or Zr, and only 0.4 to 0.6 of the four highest measured constants, those of Nb₂O₅, SrTa₂O₆, LaLuO₃ and a bismuth borate.", "electronic_dielectric_constant": 2.96, "static_dielectric_constant": 9.72, "mean_born_charges_e": {"B": 2.03, "Ca": 2.38, "N": -2.03, "O": -1.78}}, "notes_on_the_results": {"caution": ["In this cell, as last relaxed in r²SCAN+rVV10 by our DFT code, boron has only two neighbours within 2 Å at 1 of 29 sites. The learned potential's fast quench often leaves such atoms, which a real glass needn't have. In r²SCAN+rVV10, cells with them typically have a harmonic mode at 1,800 to 2,100 cm⁻¹, which cells without them lack."]}, "run_times": ["r²SCAN+rVV10 relaxation, perturbation theory with a field and Allen–Feldman sums in our DFT code (100 atoms): 363 s on 16 vCPUs (AMD EPYC)."]}